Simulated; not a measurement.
{"formula": "Ag2Sn3Te4", "space_group": "C2/m", "property": "lattice thermal conductivity", "of": {"temperature_K": 600}, "method": {"name": "the phonons' Boltzmann equation with three-phonon, four-phonon and isotope scattering, and wave-like tunnelling between branches, on forces from r²SCAN+rVV10", "program": "The DFT code, phono3py 4.13 and FourPhonon 1.3, with our own scripts for the force constants", "known_error": "In our tests near 300 K, some in PBEsol, crystals that were too anharmonic for this method or had imaginary modes came out at 0.3 to 4 times the measured value."}, "notes": ["The crystal is taken as perfectly ordered, and any mixing of its elements on one kind of site, as in a solid solution, would usually lower the conductivity, and greatly if their masses differ widely.", "An element's sites are numbered in the order in which the structure lists them.", "Wavevectors q are in the reciprocal axes of the conventional cell.", "The values leave out spin–orbit coupling.", "The remaining notes are on the crystal's structure and ground state.", "r²SCAN+rVV10 puts Cu's and Ag's filled d levels too high, so such a compound's gap is typically 0.6 to 1.1 eV too narrow, and can close."], "caution": "Some of these results are doubtful; see the notes after them.", "values": {"conductivity_W_per_m_K": null}, "structure": {"cell": {"a": 14.663, "b": 4.528, "c": 9.91, "beta": 127.74}, "sites": [["Ag", "4i", 0.3107, 0, 0.6074], ["Sn", "2a", 0, 0, 0], ["Sn", "4i", 0.3753, 0, 0.2546], ["Te", "4i", 0.0629, 0, 0.3665], ["Te", "4i", 0.3181, 0, 0.9083]], "relaxed_in": "r²SCAN+rVV10", "starting_structure": "a calculated one from the Alexandria database"}, "ground_state": {"method": "r²SCAN+rVV10", "program": "dft", "energy_above_hull_meV_per_atom": 41, "magnetic_order": "none"}, "notes_on_the_results": {"notes": ["The conductivity isn't settled, since in displacements as large as thermal motion's at 600 K the cubic forces are 42.0% of the harmonic ones, and we trust force constants of the lattice at rest only up to 30%. The fitted force constants give no imaginary phonon.", "Its phonons' widths are on average 33.5% of their frequencies, counting none as over 100%, where we trust this perturbation theory only up to 8%. Without four-phonon scattering, whose calculated rates are unsure once they are so high, the mean width would be 22.2%. The solution itself came to 0.35 W/(m K), as a mean over directions. That and the figures below may be far off, and count as no values. In our tests, crystals that were too anharmonic mostly came out at 0.4 to 0.9 times their measured conductivities, but CuI at 4 times. The force constants were fitted to the forces in 158 randomly displaced supercells, without the long-range forces of Born charges, for which the crystal's gap in r²SCAN+rVV10 is too narrow.", "By direction, the solution came to 0.37 W/(m K) along a, 0.41 along b and 0.28 along c, and its principal values are 0.26, 0.38 and 0.41. The lowest lies 17° from c.", "The heat capacity is 1.43 MJ/(m³ K). In displacements as large as classical thermal motion's, the cubic forces are 42% of the harmonic ones. The strongest bonds set that figure, which says little of a loosely held atom. Over all the modes, most of which carry little heat, the phonons' widths are on average 33.5% of their frequencies, and would be 22.2% without four-phonon scattering. Four-phonon collisions make 34% of the scattering of those that carry the heat.", "Half of the heat is carried by phonons below 24 cm⁻¹, and nine tenths below 77, in a spectrum that reaches 142. Half is carried by free paths of over 1.3 nm, in modes that hold 1.3% of the heat capacity. Half is carried by phonons that are faster than 1.3 km/s, and half by those that live longer than 0.92 ps. These medians follow whichever modes still carry the heat, so more scattering can raise them.", "By frequency, in steps of 10 cm⁻¹ from zero, the shares of the heat are 10, 31, 19, 9, 8, 6, 4, 3, 3 and 3%, with 4% above 100. By branch, counted from the lowest at each wavevector, the first 6 carry 24, 21, 20, 5, 3 and 4%, and the other 21 together 23%.", "These are the 8 modes with the largest shares of the heat on this mesh of 1,050 wavevectors, each with its number of equivalent wavevectors, its frequency, speed and lifetime, and their joint share: branch 3 at q = (1/5, 0, −1/7), ×2, 14 cm⁻¹, 2.6 km/s, 9.1 ps, 3.3%; branch 3 at q = (0, 0, 1/7), ×2, 16 cm⁻¹, 2.4 km/s, 9.4 ps, 3.1%; branch 1 at q = (1/5, 1/15, −1/7), ×4, 8 cm⁻¹, 2.1 km/s, 6.3 ps, 2.7%; branch 3 at q = (1/5, 0, 0), ×2, 19 cm⁻¹, 3.2 km/s, 3.5 ps, 2.0%; branch 3 at q = (1/5, 1/15, −1/7), ×4, 23 cm⁻¹, 3.2 km/s, 1.7 ps, 1.6%; branch 1 at q = (0, 1/15, 0), ×2, 5 cm⁻¹, 1.0 km/s, 30 ps, 1.6%; branch 3 at q = (0, 1/15, 0), ×2, 15 cm⁻¹, 3.0 km/s, 3.3 ps, 1.5%; branch 2 at q = (1/5, 1/15, −1/7), ×4, 13 cm⁻¹, 1.8 km/s, 4.6 ps, 1.4%. The modes nearest Γ also stand for the longer waves that the mesh misses, so their shares, and those of the lowest frequencies, depend on the mesh. The four-phonon rates are sampled at random, so the lifetime and share of a mode that is scattered mostly that way can be far off.", "It would be 16% higher without four-phonon scattering, the same with one isotope of each element, and the same by relaxation times. Tunnelling between modes gives 71% of it, or 0.25 W/(m K), which is left out of the shares of the heat above. Our own correction for the longest sound waves, which phono3py's mesh samples poorly, gives 4% of the conductivity. In grains of 100 nm, whose walls scatter every phonon, it is 0.34 W/(m K), or 97% as much. That includes 0.25 W/(m K) of tunnelling, which was calculated again with the walls' scattering added to the modes' widths. Of the heat in those grains, tunnelling aside, half is carried below 25 cm⁻¹ and nine tenths below 79, and the lowest three branches carry 63%. With tunnelling, the conductivity within such a grain is 0.36 W/(m K) along a, 0.40 along b and 0.27 along c. Tunnelling isn't calculated again for the mean values without four-phonon scattering and with one isotope of each element, but is held at 0.25 W/(m K).", "By the fitted force constants, the lowest optical mode at Γ is 31 cm⁻¹, moving the atoms mostly along b, with 66% of its kinetic energy on Sn (58% on Sn2) and 32% on Te (18% on Te1 and 14% on Te2); and the lowest mode of the waves that double the cell, at q = (0, 0, 1/2), is 19 cm⁻¹, moving the atoms mostly along b, with 74% of its kinetic energy on Sn (53% on Sn2 and 21% on Sn1) and 23% on Te (16% on Te2). Under 40 cm⁻¹ the fit can be off by tens of cm⁻¹, and can hide a weak instability. A mode can be low because its atoms are heavy, so these shares needn't show which atom is held most loosely.", "At 600 K its phonons are strongly damped. Heat then also shifts their frequencies, which is left out, and can change the value by a third or more.", "A separate calculation of its harmonic spectrum, by frozen waves, found no imaginary mode at its own wavevectors."]}, "run_times": {"this_property": ["Drawing of randomly displaced supercells: 1 s on 4 vCPUs (AMD EPYC).", "r²SCAN+rVV10 single point, 162 runs: from 9 s (27 atoms, 24 k-points) to 2.5 min (45 atoms, 48 k-points) on 16 vCPUs, summing to 1.8 h.", "phono3py and FourPhonon, phonon Boltzmann transport with three-phonon scattering and randomly sampled four-phonon processes, after a fit of force constants to given forces (9 atoms, 1,050 three-phonon q-points): 5.3 min on 16 vCPUs (AMD EPYC).", "Together these used 30 vCPU-hours."]}}